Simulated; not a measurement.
{"formula": "NaVS2", "space_group": "R3m", "property": "relaxed structure and formation energy", "method": {"name": "r²SCAN", "program": "dft", "known_error": "On compounds other than oxides and halides in our tests, it missed measured formation enthalpies by 0.06 eV per atom and volumes by 1.6% on average. Its competing phases and elements may have used any of our builds. Put on one zero, their energies agreed within 0.13 meV per atom in nine of ten, but about one magnetic run in fifty ended in another state."}, "notes": ["A learned potential took the relaxation's first steps, and DFT finished it. No distortion of lower symmetry was looked for, except any that an order of spins or orbitals brings, so the crystal may be unstable against one.", "The hull is built from a list of measured and predicted phases of these elements, in the same method. Most of those were relaxed by a learned potential and then loosely by DFT, which in a few left the potential's cell as it was.", "In our tests the cohesive energies of 22 transition metals missed by 0.4 eV per atom on average, and a compound carries its elements' errors in proportion.", "A label such as S1 counts that element's sites, in the structure's order.", "The formation energy is relative to bcc Na, bcc V and orthorhombic S₈.", "A real form can lie above another if it is made at high pressure or temperature. DFT can also misrank two forms, as r²SCAN puts rutile above anatase, and hcp Co above bcc.", "Its gap is called direct or indirect in the zone of the magnetic cell, which is 4 times as large as the crystal's primitive cell and folds its bands.", "r²SCAN can choose the wrong magnetic order, or give one to a crystal that really has none."], "caution": "Some of these results are doubtful; see the notes after them.", "structure": {"cell": {"a": 3.543, "c": 20.115}, "sites": [["Na", "3a", 0, 0, 0], ["V", "3a", 0, 0, 0.1681], ["S", "3a", 0, 0, 0.5693], ["S", "3a", 0, 0, 0.7665]], "relaxed_in": "r²SCAN", "before_relaxation": {"source": "a calculated one from the Materials Project", "space_group": "R3m", "cell": {"a": 3.572, "c": 20.004}, "sites": [["Na", "3a", 0, 0, 0], ["V", "3a", 0, 0, 0.1685], ["S", "3a", 0, 0, 0.5685], ["S", "3a", 0, 0, 0.7679]]}}, "values": {"formation_energy_eV_per_atom": -1.308, "energy_above_hull_meV_per_atom": 20, "cohesive_energy_eV_per_atom": 4.22, "band_gap_eV": 0.07, "gap_is_direct": false, "least_direct_gap_eV": 0.29, "density_g_per_cm3": 3.15, "volume_Å3_per_atom": 18.22, "magnetic_order": "antiferromagnetic", "kind_of_order_is_decided_in_this_method": false, "net_moment_μB_per_formula_unit": 0.0, "dimensions_of_bonding": 3, "is_polar": true, "nearest_neighbours_Å": {"V–S": 2.46, "Na–S": 2.83}, "neighbours": {"Na": "6 S (3 at 2.83 and 3 at 2.87 Å) [NaS₆ trigonal prism]", "V": "6 S at 2.46 Å [VS₆ octahedron]", "S1": "3 V at 2.46 Å and 3 Na at 2.83 Å", "S2": "3 V at 2.46 Å and 3 Na at 2.87 Å"}, "shortest_distances_of_other_pairs_Å": {"Na–V": 3.38, "Na–Na": 3.54, "V–V": 3.54}, "lowest_mixture_of_other_formulas": [{"formula": "V3S4", "space_group": "C2/m", "share_of_atoms": 0.5, "formation_energy_eV_per_atom": -1.304, "structure_is_from": "the Materials Project"}, {"formula": "Na3VS4", "space_group": "P-42_1c", "share_of_atoms": 0.286, "formation_energy_eV_per_atom": -1.249, "structure_is_from": "the Materials Project"}, {"formula": "Na2S", "space_group": "Fm-3m", "share_of_atoms": 0.214, "formation_energy_eV_per_atom": -1.274, "structure_is_from": "the Materials Project"}], "energy_above_that_mixture_meV_per_atom": -26}, "measured": ["Measured: volume 16.98 Å³/atom (diffraction)."], "notes_on_the_results": {"notes": ["Through its 6 S, Na shares a face with 1 V, edges with 6 Na and 3 V, and corners with 9 V. Through its 6 S, V shares a face with 1 Na, edges with 3 Na and 6 V, and corners with 9 Na.", "The crystal lies 20 meV per atom above another structure of this formula, one from the Materials Project in space group R-3m. That structure has a formation energy of −1.327 eV per atom and 18.0 Å³ per atom, and is listed with 4 atoms in its primitive cell. On its own mesh of k-points, that structure's gap is 0.3 eV in r²SCAN (a full calculation may find another magnetic order, and a gap that differs by about 1 eV). The Materials Project or the COD lists a sample in that space group.", "The relaxed crystal is itself among the listed phases, one from the Materials Project, and the Materials Project or the COD lists a sample in its space group.", "The magnetic order is undecided, since the lowest states are too close to rank with confidence.", "In its magnetic order, a distortion strains the crystal by up to 1.0% and shifts atoms by up to 0.03 Å, which is averaged out in the structure that is given. Before that averaging, V has 6 S at 2.44 to 2.50 Å.", "Calculated moments can open a gap as narrow as this crystal's in one that is really a metal, as r²SCAN's do in TaSe₂, though a real gap may also be wider."]}, "run_times": {"relaxation_and_ground_state": ["r²SCAN single point, 8 runs: from 6 s (4 atoms, 256 k-points, light settings) to 17 s (8 atoms, 128 k-points, spin-polarised, light settings) on 4 vCPUs (AMD EPYC), summing to 98 s.", "r²SCAN single point, 9 runs (spin-polarised): from 10 s (16 atoms, 64 k-points, light settings) to 41 s (16 atoms, 400 k-points) on 16 vCPUs (AMD EPYC), summing to 3.1 min.", "r²SCAN relaxation (4 atoms, 256 k-points, spin-polarised, 6 steps): 17 s on 4 vCPUs (AMD EPYC).", "r²SCAN relaxation, 4 runs (spin-polarised): from 8 s (8 atoms, 128 k-points, 5 steps) to 80 s (16 atoms, 400 k-points, 5 steps) on 16 vCPUs (AMD EPYC), summing to 2.9 min.", "r²SCAN single point with band energies, 3 runs (16 atoms, 400 k-points, spin-polarised): from 39 s (bands at 15 k-points) to 67 s (bands at 215 k-points) on 16 vCPUs (AMD EPYC), summing to 2.5 min.", "Together these used 2.4 vCPU-hours."]}}